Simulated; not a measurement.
{"formula": "La5Bi4As", "space_group": "I4/mmm", "property": "optical response and colour of a metal", "method": {"name": "r²SCAN+rVV10", "program": "dft", "known_error": "In our tests on 21 metals, its reflectance near 633 nm missed the measured one by 4 percentage points in the median, but by 19 to 28 in copper, TiN and AuAl₂, and in an earlier test by 38 in VN."}, "notes": ["The spectrum is that of independent particles, without local fields or spin–orbit coupling. The free electrons' damping isn't calculated, but taken as 0.1 eV. The transitions between bands are smeared by 0.1 eV, and their lifetimes, which would smooth peaks and dips, are left out.", "A reflectance is a flat surface's at normal incidence, and the colour is that of its mirror reflection in daylight. They and ε are means over polarisations. The film is free-standing and has that mean ε, and the sunlight is AM1.5G. The sphere is far smaller than the wavelength, and a value for a range is a mean over photon energy. The dip is the lowest clear local minimum from 390 to 750 nm, and its place is only rough.", "r²SCAN+rVV10 misplaces the f levels of La, so the transitions from or to them are unreliable."], "caution": "Some of these results are doubtful; see the notes after them.", "values": {"unscreened_plasma_energy_of_free_electrons_eV": null, "polarisation_of_plasmon_and_onset": "none, as they are those of the mean ε", "lowest_plasmon_eV": null, "interband_onset_eV": null, "reflectance_percent": {"450 nm": 38, "550 nm": 37, "633 nm": 35, "650 nm": 36}, "permittivity_at_633_nm": {"ε1": 9.3, "ε2": 9.1}, "dip_in_reflectance": {"wavelength_nm": 620, "reflectance_percent": 35}, "interband_ε2": {"0.5 eV": 6.1, "0.75 eV": 11, "1 eV": 12, "1.25 eV": 12, "1.5 eV": 11, "2 eV": 9.0, "3 eV": 11, "5 eV": 10}, "colour_CIELAB": {"L*": 67, "a*": -1, "b*": -1, "C*": 2}, "sunlight_absorbed_by_an_opaque_piece_percent": 61, "daylight_through_a_10_nm_film_percent": 38, "width_of_hyperbolic_range_eV": 0.0, "absorption_of_a_small_sphere_in_water_um2_per_um3": {"400 to 700 nm": 10, "700 to 1350 nm": 4.8}, "mean_interband_ε2_from_800_to_2500_nm": 11}, "structure": {"cell": {"a": 4.63, "c": 32.652}, "sites": [["La", "2a", 0, 0, 0], ["La", "4e", 0, 0, 0.1999], ["La", "4e", 0, 0, 0.4053], ["Bi", "4e", 0, 0, 0.0992], ["Bi", "4e", 0, 0, 0.3018], ["As", "2b", 0, 0, 0.5]], "relaxed_in": "r²SCAN+rVV10", "starting_structure": "a calculated one from the Alexandria database"}, "ground_state": {"method": "r²SCAN+rVV10", "program": "dft", "energy_above_hull_meV_per_atom": 31, "magnetic_order": "none"}, "notes_on_the_results": {"notes": ["In this method it is a semimetal, whose few free carriers depend on how the Fermi level is smeared. Their plasma energy comes out about 1.0 eV, which is too rough to count as a value, and the plasmon gets none either.", "Up to 8 eV, the mean ε₂ of the transitions between bands has local peaks of 12 at 1.2 eV, 14 at 3.5 eV and 12 at 4.8 eV. It is already over 1 at 0.3 eV, the lowest energy that is looked at, so no onset is given.", "The absorption of a small sphere of it in water has no strong, clear peak between 0.5 and 5 eV, but rises to 48 μm² per μm³ by 5 eV. The sphere's plasmon needs ε₁ near −3.5 and a small ε₂.", "The remaining notes are on the crystal's structure and ground state.", "Spin–orbit coupling takes the ground state's density of states at the Fermi level from 0.08 to 0.14 per eV per atom."]}, "run_times": {"this_property": ["r²SCAN+rVV10 single point with independent-particle optics (10 atoms, 200 k-points, 219 bands, k·p interpolation between the k-points): 1.7 min on 4 vCPUs (AMD EPYC)."]}}